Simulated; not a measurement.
{"material": "amorphous Be₂Y₂O₅ on monolayer MoS₂", "family": "amorphous insulators on monolayer channels", "design": {"channel": "MoS2", "host": "Be", "guest": "Y", "share": 0.5, "nitrogen": 0}, "what": "one periodic stack of amorphous Be₂Y₂O₅ and monolayer MoS₂, with two interfaces", "formula": "Be28Mo12Y28H8O74S24", "method": "A stack is periodic, with one perfect trigonal prismatic sheet of 12 formula units between the two faces of a film of the insulator. The film was melted and quenched alone by the learned potential PET-MAD, with every mass set to 25 u, and four hydrogens on each face, which extra anions balance (two H₂O in an oxide). Restraints kept it within 21 Å, the anions apart, and each hydrogen on an anion near its face. That potential, with D3's dispersion, laid the sheet on the film and set the stack's height. Then r²SCAN+rVV10 relaxed its atoms for up to about eight steps at Γ, and r²SCAN at one other k-point lined up the sheet and the film's middle by the potentials at their atoms. The insulator's edges are medians over 6 cells of the glass alone, which PET-MAD quenched and r²SCAN relaxed. They are from PBE0 with 1/ε∞ of exact exchange, in one snapshot of PET-MAD's zero-point and 300 K vibrations. The sheet is cut from the 2H crystal, as r²SCAN+rVV10 relaxes that. Its edges are the free sheet's in HSE06, each moved as spin–orbit coupling moves r²SCAN's. The code is our DFT code, but for the crystal, the spin–orbit shifts and the glass's ε∞, which are VASP's.", "check_against_measurements": {"summary": "This method failed its check, against 20 barriers for holes by photoemission on MoS₂ and WS₂ of one or more layers. A change of insulator was 1.31 eV off (root mean square), where 0.5 was allowed and predicting no change gives 1.28. The values were 1.0 eV off, and the worst, one each of TiO₂ and ZnO, 2.5 eV. Three changes of channel on silica were 0.95 eV off, against 0.57. Six conduction edges by internal photoemission were from 0.4 eV too low to 1.4 eV too high. These figures are from before hydrogen was tethered to the anions in the melt. The channel's gap, which the barrier for electrons subtracts, is unchecked, as are the density, the permittivity and the bonds.", "properties": {}}, "caveats": ["The barriers rest on the dipoles of the film's faces, which the potential and the assumed amount of hydrogen set, and the standard errors leave that out. The potential feels no long-range field, and nothing keeps a film unpolarised. So a stack's barriers are for the film's middle, between faces whose own can differ by 2 eV. An insulator that is grown on a sheet may meet it quite differently, and its screening of the sheet's gap isn't included.", "A stack has a gap if r²SCAN gives it over 0.3 eV at its one k-point. The others are averaged in, and the mean is unsound if they are the majority.", "By our own rule, a cell is partly crystallised if its cations' strongest Bragg peak is over half a perfect crystal's. Glassy ones have 0.15 to 0.4 of it, and some lie between.", "The hybrid's gaps of these glasses can miss those of real films by about 2 eV either way. Silica's is 9.9 eV against a measured 8.9 (Afanas'ev and Stesmans, 2000).", "The quick quench leaves defects in some films, such as molecules of water, or silicon with under four anions."], "this_stack": {"electron_barrier_ev": 4.107, "hole_barrier_ev": 0.382, "r2scan_gap_at_one_k_point_ev": 1.074}, "mean_of_all_stacks": {"electron_barrier_ev": 3.747, "hole_barrier_ev": 0.743, "percent_with_a_gap": 100.0}, "partly_crystallised": false, "strongest_bragg_peak_of_the_cations": 0.245, "closest_pair_across_without_hydrogen": {"atoms": "S–O", "angstrom": 2.89}, "hydrogens_on_no_anion": 0, "oxygens_with_two_or_more_hydrogens": 0, "quench_ps": 15.0, "structure_from_learned_potential": {"lattice_angstrom": [[11.0, 0.0, 0.0], [-5.5, 9.526, 0.0], [0.0, 0.0, 23.344]], "sites_fractional": [["Mo", 0.1779, 0.6772, 0.0688], ["S", 0.8488, 0.3466, 0.0035], ["S", 0.846, 0.3452, 0.1367], ["Mo", 0.3461, 0.0149, 0.0675], ["S", 0.0116, 0.6774, 0.0023], ["S", 0.0141, 0.6815, 0.136], ["Mo", 0.1796, 0.1784, 0.0694], ["S", 0.8465, 0.8442, 0.0012], ["S", 0.8467, 0.8461, 0.1343], ["Mo", 0.3476, 0.5119, 0.07], ["S", 0.0154, 0.1814, 0.0024], ["S", 0.012, 0.1764, 0.1358], ["Mo", 0.5158, 0.8459, 0.067], ["S", 0.1799, 0.5084, 0.0045], ["S", 0.1811, 0.5136, 0.1365], ["Mo", 0.5131, 0.3461, 0.0695], ["S", 0.1789, 0.0129, 0.0016], ["S", 0.1794, 0.0107, 0.1354], ["Mo", 0.6799, 0.6788, 0.0684], ["S", 0.3466, 0.3455, 0.0031], ["S", 0.346, 0.345, 0.1362], ["Mo", 0.8486, 0.0125, 0.0673], ["S", 0.5123, 0.6763, 0.0017], ["S", 0.5149, 0.6817, 0.1352], ["Mo", 0.6812, 0.1798, 0.0687], ["S", 0.3452, 0.8446, 0.0018], ["S", 0.349, 0.8494, 0.1308], ["Mo", 0.8471, 0.5124, 0.07], ["S", 0.5146, 0.1814, 0.002], ["S", 0.5133, 0.1788, 0.1353], ["Mo", 0.013, 0.8452, 0.0683], ["S", 0.6804, 0.5114, 0.0029], ["S", 0.6799, 0.5138, 0.1358], ["Mo", 0.013, 0.3444, 0.0705], ["S", 0.682, 0.0143, 0.0007], ["S", 0.6834, 0.0122, 0.1332], ["O", 0.2951, 0.246, 0.6325], ["O", 0.0908, 0.8616, 0.7941], ["Be", 0.9287, 0.1987, 0.8418], ["O", 0.3238, 0.9852, 0.3207], ["Y", 0.7223, 0.5396, 0.6763], ["O", 0.9419, 0.0667, 0.8545], ["O", 0.8992, 0.0247, 0.456], ["O", 0.3459, 0.9636, 0.7465], ["O", 0.601, 0.4626, 0.7686], ["O", 0.8728, 0.6191, 0.7643], ["Be", 0.1987, 0.3115, 0.4807], ["O", 0.05, 0.5803, 0.2656], ["Y", 0.9321, 0.1803, 0.5408], ["O", 0.8746, 0.6953, 0.4972], ["Be", 0.2474, 0.181, 0.6961], ["Be", 0.4658, 0.8494, 0.2709], ["O", 0.0323, 0.5562, 0.461], ["O", 0.5144, 0.7952, 0.3201], ["Be", 0.8168, 0.1225, 0.7406], ["O", 0.3571, 0.6094, 0.4007], ["Y", 0.5905, 0.6692, 0.7781], ["Be", 0.0568, 0.6545, 0.4106], ["O", 0.5524, 0.9936, 0.243], ["Be", 0.9344, 0.7387, 0.5642], ["O", 0.6242, 0.2235, 0.528], ["O", 0.1305, 0.7388, 0.7048], ["O", 0.9779, 0.1159, 0.6228], ["Y", 0.8325, 0.4686, 0.5152], ["O", 0.3854, 0.4775, 0.7409], ["O", 0.216, 0.5599, 0.6846], ["O", 0.5474, 0.5886, 0.3297], ["Y", 0.574, 0.002, 0.8009], ["O", 0.5006, 0.7556, 0.5246], ["Y", 0.3513, 0.4878, 0.6399], ["O", 0.7181, 0.0519, 0.5835], ["Be", 0.9948, 0.3999, 0.4367], ["Be", 0.0501, 0.0598, 0.4709], ["Be", 0.9938, 0.1649, 0.6869], ["O", 0.5599, 0.19, 0.7925], ["O", 0.0693, 0.4181, 0.3737], ["O", 0.7978, 0.1693, 0.8045], ["Be", 0.1991, 0.6028, 0.2625], ["Y", 0.593, 0.2535, 0.436], ["Y", 0.7481, 0.9076, 0.6508], ["Y", 0.0613, 0.583, 0.6265], ["Y", 0.6686, 0.6544, 0.5399], ["Be", 0.2143, 0.5631, 0.3624], ["O", 0.3088, 0.7668, 0.2489], ["O", 0.0498, 0.9471, 0.3272], ["O", 0.7861, 0.8868, 0.3414], ["O", 0.2262, 0.2923, 0.407], ["Y", 0.4703, 0.4863, 0.4259], ["Y", 0.233, 0.7723, 0.8172], ["O", 0.825, 0.311, 0.4261], ["Y", 0.3704, 0.7994, 0.6904], ["O", 0.1371, 0.2255, 0.7211], ["Y", 0.7765, 0.0907, 0.3823], ["O", 0.6069, 0.305, 0.6501], ["Y", 0.7577, 0.3823, 0.7891], ["O", 0.7734, 0.2291, 0.2965], ["O", 0.9287, 0.2602, 0.7058], ["O", 0.3762, 0.0843, 0.4354], ["Be", 0.1019, 0.2908, 0.3719], ["Y", 0.1146, 0.0237, 0.5992], ["O", 0.2563, 0.5916, 0.5786], ["Y", 0.8912, 0.4353, 0.3238], ["Be", 0.2602, 0.9903, 0.4805], ["O", 0.0757, 0.3535, 0.4794], ["Be", 0.0321, 0.479, 0.8528], ["O", 0.3701, 0.8603, 0.5962], ["O", 0.9442, 0.6608, 0.3722], ["O", 0.1484, 0.6175, 0.8876], ["O", 0.6483, 0.716, 0.4476], ["Be", 0.538, 0.4312, 0.3145], ["O", 0.1477, 0.0039, 0.6926], ["Be", 0.8178, 0.9178, 0.8516], ["O", 0.9922, 0.153, 0.3433], ["Be", 0.1754, 0.8947, 0.7255], ["Y", 0.5494, 0.1739, 0.2897], ["O", 0.66, 0.035, 0.7078], ["Y", 0.532, 0.9945, 0.5339], ["O", 0.4077, 0.9308, 0.8714], ["Be", 0.4217, 0.1269, 0.76], ["O", 0.5148, 0.3414, 0.372], ["O", 0.0619, 0.5535, 0.7888], ["Y", 0.3979, 0.9002, 0.3978], ["O", 0.1923, 0.7046, 0.3722], ["O", 0.6562, 0.869, 0.8574], ["Y", 0.2541, 0.1227, 0.3675], ["Be", 0.2532, 0.8716, 0.5573], ["O", 0.291, 0.8459, 0.4867], ["Be", 0.4104, 0.7345, 0.5833], ["O", 0.0544, 0.3475, 0.844], ["Y", 0.1164, 0.7952, 0.3035], ["O", 0.888, 0.4715, 0.6931], ["O", 0.3423, 0.4411, 0.502], ["O", 0.8685, 0.4335, 0.8717], ["O", 0.5498, 0.5063, 0.6074], ["Be", 0.6379, 0.7618, 0.3301], ["Be", 0.4166, 0.6245, 0.3326], ["Be", 0.9255, 0.753, 0.796], ["O", 0.5971, 0.9434, 0.4459], ["O", 0.8312, 0.8066, 0.8183], ["O", 0.6962, 0.7199, 0.7023], ["Be", 0.4436, 0.3763, 0.7543], ["O", 0.3053, 0.0423, 0.5471], ["Y", 0.0509, 0.0382, 0.7797], ["Y", 0.2506, 0.5868, 0.4888], ["O", 0.1276, 0.1661, 0.5185], ["Y", 0.148, 0.4168, 0.7562], ["O", 0.4271, 0.7655, 0.7774], ["Y", 0.7621, 0.2429, 0.6452], ["O", 0.0962, 0.7952, 0.5789], ["O", 0.353, 0.2156, 0.7487], ["O", 0.272, 0.5493, 0.3009], ["Be", 0.9959, 0.6019, 0.7381], ["O", 0.8457, 0.5833, 0.5934], ["Be", 0.584, 0.8055, 0.4678], ["Be", 0.946, 0.0005, 0.3283], ["O", 0.6114, 0.4441, 0.4897], ["O", 0.8825, 0.0204, 0.7275], ["O", 0.1126, 0.97, 0.4477], ["O", 0.6811, 0.436, 0.285], ["Y", 0.8827, 0.8085, 0.4201], ["O", 0.9208, 0.3717, 0.5765], ["O", 0.4982, 0.7345, 0.6371], ["O", 0.4013, 0.2908, 0.281], ["O", 0.8624, 0.8341, 0.5861], ["Y", 0.4764, 0.2858, 0.5776], ["O", 0.5804, 0.1015, 0.3699], ["H", 0.308, 0.8032, 0.2107], ["H", 0.6535, 0.0375, 0.2458], ["H", 0.3639, 0.2995, 0.2449], ["H", 0.6981, 0.4724, 0.2463], ["H", 0.8643, 0.4899, 0.902], ["H", 0.4058, 0.9993, 0.8962], ["H", 0.6115, 0.8563, 0.894], ["H", 0.1847, 0.6115, 0.924]]}, "structure_after_r2scan": {"lattice_angstrom": [[11.0, 0.0, 0.0], [-5.5, 9.526, 0.0], [0.0, 0.0, 23.344]], "sites_fractional": [["Mo", 0.26, 0.7247, 0.0654], ["S", 0.9281, 0.391, 0.0], ["S", 0.9271, 0.3908, 0.134], ["Mo", 0.4276, 0.0588, 0.0653], ["S", 0.0928, 0.7253, 0.9992], ["S", 0.0944, 0.7261, 0.1329], ["Mo", 0.2606, 0.2252, 0.0664], ["S", 0.9267, 0.8914, 0.9993], ["S", 0.9281, 0.8922, 0.1334], ["Mo", 0.4283, 0.5584, 0.0671], ["S", 0.0939, 0.2249, 0.9992], ["S", 0.0939, 0.2241, 0.1338], ["Mo", 0.5949, 0.8918, 0.0662], ["S", 0.2617, 0.5565, 0.0004], ["S", 0.2601, 0.5585, 0.1333], ["Mo", 0.5943, 0.3914, 0.0667], ["S", 0.2603, 0.0589, 0.9988], ["S", 0.2614, 0.0583, 0.133], ["Mo", 0.7613, 0.7251, 0.0669], ["S", 0.428, 0.3921, 0.9999], ["S", 0.4274, 0.3914, 0.1336], ["Mo", 0.9277, 0.0585, 0.0663], ["S", 0.5946, 0.7241, 0.9998], ["S", 0.5948, 0.726, 0.134], ["Mo", 0.7611, 0.2249, 0.0666], ["S", 0.4283, 0.8911, 0.9988], ["S", 0.4268, 0.8921, 0.1304], ["Mo", 0.9277, 0.5577, 0.0668], ["S", 0.5955, 0.2261, 0.9991], ["S", 0.5932, 0.2238, 0.1335], ["Mo", 0.094, 0.8921, 0.0661], ["S", 0.7611, 0.5581, 0.9998], ["S", 0.7612, 0.558, 0.1338], ["Mo", 0.0934, 0.3903, 0.0669], ["S", 0.7614, 0.059, 0.9991], ["S", 0.7612, 0.0581, 0.1332], ["O", 0.2728, 0.2311, 0.6341], ["O", 0.0656, 0.8461, 0.7958], ["Be", 0.9018, 0.1809, 0.8431], ["O", 0.3089, 0.9772, 0.3204], ["Y", 0.6989, 0.5248, 0.6762], ["O", 0.9159, 0.0497, 0.8565], ["O", 0.8799, 0.0146, 0.4573], ["O", 0.3223, 0.9485, 0.7482], ["O", 0.576, 0.4461, 0.7688], ["O", 0.8472, 0.6021, 0.7663], ["Be", 0.1793, 0.3008, 0.4816], ["O", 0.0364, 0.5787, 0.2645], ["Y", 0.9116, 0.1685, 0.5418], ["O", 0.8523, 0.6815, 0.4981], ["Be", 0.2228, 0.1655, 0.6972], ["Be", 0.4576, 0.8476, 0.2692], ["O", 0.0126, 0.5454, 0.4616], ["O", 0.4992, 0.7887, 0.3193], ["Be", 0.7895, 0.1053, 0.7419], ["O", 0.3407, 0.6035, 0.4009], ["Y", 0.5657, 0.6518, 0.7784], ["Be", 0.0394, 0.6469, 0.4121], ["O", 0.5481, 0.993, 0.2424], ["Be", 0.9111, 0.7246, 0.5652], ["O", 0.6039, 0.2122, 0.5282], ["O", 0.1076, 0.7233, 0.7075], ["O", 0.9535, 0.0995, 0.6241], ["Y", 0.8107, 0.455, 0.5158], ["O", 0.3609, 0.4619, 0.741], ["O", 0.1916, 0.5447, 0.6854], ["O", 0.5294, 0.5799, 0.3297], ["Y", 0.5457, 0.9856, 0.8013], ["O", 0.479, 0.7438, 0.5258], ["Y", 0.3297, 0.4755, 0.6407], ["O", 0.6967, 0.0406, 0.5846], ["Be", 0.9765, 0.3904, 0.4373], ["Be", 0.0318, 0.0501, 0.4715], ["Be", 0.9675, 0.1472, 0.6885], ["O", 0.5316, 0.1739, 0.7965], ["O", 0.0534, 0.4102, 0.3741], ["O", 0.7713, 0.1529, 0.806], ["Be", 0.1864, 0.6028, 0.2627], ["Y", 0.5734, 0.2423, 0.4366], ["Y", 0.7241, 0.8923, 0.6514], ["Y", 0.0392, 0.5702, 0.6268], ["Y", 0.6451, 0.64, 0.5408], ["Be", 0.1973, 0.556, 0.3629], ["O", 0.3013, 0.763, 0.2452], ["O", 0.0363, 0.944, 0.3246], ["O", 0.7701, 0.8767, 0.3421], ["O", 0.2082, 0.2822, 0.4081], ["Y", 0.4506, 0.4756, 0.4265], ["Y", 0.205, 0.7518, 0.8167], ["O", 0.807, 0.3003, 0.4261], ["Y", 0.3479, 0.7857, 0.6913], ["O", 0.1116, 0.209, 0.7222], ["Y", 0.759, 0.0797, 0.3851], ["O", 0.5845, 0.2903, 0.6506], ["Y", 0.7314, 0.3653, 0.79], ["O", 0.7565, 0.2258, 0.2948], ["O", 0.903, 0.2435, 0.7075], ["O", 0.3572, 0.0719, 0.4353], ["Be", 0.0836, 0.2813, 0.3739], ["Y", 0.0927, 0.0103, 0.6001], ["O", 0.2346, 0.5786, 0.5793], ["Y", 0.8781, 0.4284, 0.3245], ["Be", 0.2402, 0.9786, 0.4804], ["O", 0.0556, 0.3417, 0.4797], ["Be", 0.0049, 0.4591, 0.8535], ["O", 0.3473, 0.8467, 0.5971], ["O", 0.9282, 0.6557, 0.3735], ["O", 0.1223, 0.5948, 0.8899], ["O", 0.6275, 0.7049, 0.4484], ["Be", 0.5204, 0.4239, 0.3148], ["O", 0.1235, 0.9879, 0.6937], ["Be", 0.7907, 0.9014, 0.8519], ["O", 0.9734, 0.144, 0.345], ["Be", 0.1518, 0.8799, 0.7269], ["Y", 0.5333, 0.1685, 0.2914], ["O", 0.6335, 0.0187, 0.7094], ["Y", 0.5108, 0.9825, 0.535], ["O", 0.3757, 0.9137, 0.8725], ["Be", 0.3952, 0.1114, 0.7625], ["O", 0.4937, 0.3283, 0.3715], ["O", 0.0328, 0.5333, 0.7898], ["Y", 0.3812, 0.8898, 0.3979], ["O", 0.1738, 0.6953, 0.373], ["O", 0.6293, 0.855, 0.8566], ["Y", 0.237, 0.1146, 0.3678], ["Be", 0.2307, 0.8586, 0.5575], ["O", 0.2699, 0.8331, 0.4868], ["Be", 0.3882, 0.7215, 0.5844], ["O", 0.0286, 0.3293, 0.8456], ["Y", 0.0985, 0.7892, 0.3059], ["O", 0.8651, 0.4572, 0.6934], ["O", 0.3234, 0.4313, 0.5026], ["O", 0.842, 0.4171, 0.8742], ["O", 0.5274, 0.4917, 0.6082], ["Be", 0.6216, 0.7535, 0.3302], ["Be", 0.4003, 0.6186, 0.3327], ["Be", 0.9, 0.7369, 0.7976], ["O", 0.5783, 0.9333, 0.4474], ["O", 0.8039, 0.7879, 0.8206], ["O", 0.6731, 0.7047, 0.703], ["Be", 0.4179, 0.3602, 0.7554], ["O", 0.2839, 0.0293, 0.5472], ["Y", 0.0267, 0.023, 0.7807], ["Y", 0.2313, 0.5772, 0.4896], ["O", 0.1082, 0.155, 0.5197], ["Y", 0.1207, 0.3999, 0.7558], ["O", 0.3978, 0.747, 0.7793], ["Y", 0.7411, 0.2301, 0.6458], ["O", 0.0739, 0.7827, 0.5797], ["O", 0.3258, 0.1991, 0.7511], ["O", 0.2556, 0.5453, 0.3007], ["Be", 0.9689, 0.5844, 0.7389], ["O", 0.8239, 0.5687, 0.594], ["Be", 0.5632, 0.794, 0.4691], ["Be", 0.9287, 0.9922, 0.3285], ["O", 0.5892, 0.4313, 0.4895], ["O", 0.8566, 0.0043, 0.729], ["O", 0.0937, 0.9603, 0.4476], ["O", 0.6663, 0.432, 0.2875], ["Y", 0.8618, 0.7976, 0.4223], ["O", 0.9, 0.3585, 0.5772], ["O", 0.4746, 0.7199, 0.6385], ["O", 0.3863, 0.2857, 0.2797], ["O", 0.8372, 0.8173, 0.5873], ["Y", 0.4534, 0.2718, 0.5782], ["O", 0.5649, 0.092, 0.3701], ["H", 0.2918, 0.8031, 0.2099], ["H", 0.6486, 0.0445, 0.2505], ["H", 0.3467, 0.299, 0.2452], ["H", 0.6917, 0.4769, 0.2504], ["H", 0.8473, 0.4918, 0.8975], ["H", 0.3732, 0.9928, 0.8887], ["H", 0.5794, 0.8372, 0.8922], ["H", 0.1812, 0.5778, 0.9151]]}, "definitions": "The barrier for holes is the channel's valence edge less the insulator's, and that for electrons is the insulator's conduction edge less the channel's. By our own rule, the glass's valence edge passes over one filled level for every 20 anions, which in oxides usually puts it 0.2 to 0.7 eV under the highest, and with nitrogen can put it further. Its conduction edge passes over up to as many empty levels that are spread over fewer than ten atoms.", "run_times": ["r²SCAN and HSE06 on the channel in our DFT code, 2 runs (3 to 12 atoms): 8 to 30 s each on 16 vCPUs (AMD EPYC, Intel Xeon).", "melt, quench and vibrations of the glass with PET-MAD, 6 runs (117 atoms): 1,626 to 2,444 s each on 4 vCPUs (AMD EPYC).", "r²SCAN relaxation of the glass in our DFT code, 6 runs (117 atoms): 111 to 686 s each on 16 vCPUs (AMD EPYC, Intel Xeon).", "levels of the glass in our DFT code, once with HSE06 and twice with dielectric-dependent PBE0, 6 runs (117 atoms): 167 to 436 s each on 16 vCPUs (AMD EPYC, Intel Xeon).", "melt and quench of the film with PET-MAD, 16 runs (138 atoms): 2,258 to 4,412 s each on 4 vCPUs (AMD EPYC).", "relaxation of the sheet on the film with PET-MAD and D3, 16 runs (174 atoms): 532 to 714 s each on 4 vCPUs (AMD EPYC).", "r²SCAN+rVV10 relaxation of the stack in our DFT code, 16 runs (174 atoms): 68 to 179 s each on 16 vCPUs (AMD EPYC, Intel Xeon)."]}